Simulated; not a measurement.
{"formula": "K3Bi2(AsO4)3", "space_group": "C2/c", "property": "orbital make-up of the electronic states", "method": {"name": "r²SCAN, with Löwdin's projections of the states", "program": "our DFT code", "known_error": "In our tests on 61 crystals, our DFT code and VASP agreed within 0.05 eV on a centre and 1 point on a share nine times in ten, but another choice of orbitals often changes a share by 10 to 60% of itself, and typically moves a centre by 0.1 eV, or by 0.3 for an early metal's d and 0.7 for a metal's p."}, "notes": ["Our DFT code projects the states on free atoms' orbitals, made orthogonal by Löwdin's method, and our own script averages over energy, so counts and shares are approximate.", "A shell's centre is the mean energy of the middle 80% of its filled states, over all its element's atoms, and its marks are the means around their 10% and 90% points. Its count includes its share of the bonds, so a formally empty shell has one too.", "What a shell has below the lowest energy that is counted, as in the 2s bands of N, O and F, is left out, so its count can be short.", "Energies are from the valence-band top, and states are counted down to −12 eV, or −17 for K 3p, Bi 6s and As 4s. A shell may have gaps between its marks, so its centre is a mean and needn't be a level. Weight in a distant band can pull a mark far out, and the centre too.", "The shares of the highest filled and the lowest empty state are means over any states that are degenerate with them. Those within 0.3 eV can differ, since a flatter band nearby can outweigh that state.", "The rest of the states lies in shells that aren't named, such as most elements' outer s, or in no orbital, as between the atoms. Most metals' empty p shells aren't projected on, so their neighbours' counts and shares take in part of that weight.", "These states are calculated without spin–orbit coupling, which would split Bi 6p.", "The remaining notes are on the crystal's structure and ground state.", "With spin–orbit coupling a gap in r²SCAN is usually too narrow, so it needn't be nearer the real one than the gap without."], "caution": "The crystal's structure or ground state is in some doubt; see the notes after the results.", "structure": {"cell": {"a": 14.01, "b": 13.782, "c": 7.026, "beta": 114.52}, "sites": [["K", "4a", 0, 0, 0], ["K", "4e", 0, 0.223, 0.25], ["K", "4e", 0, 0.4823, 0.25], ["Bi", "8f", 0.2361, 0.3553, 0.1654], ["As", "4e", 0, 0.7438, 0.25], ["As", "8f", 0.2429, 0.3921, 0.6398], ["O", "8f", 0.0678, 0.3339, 0.9517], ["O", "8f", 0.0739, 0.1852, 0.6705], ["O", "8f", 0.1464, 0.0655, 0.365], ["O", "8f", 0.168, 0.4814, 0.6692], ["O", "8f", 0.1721, 0.3343, 0.4084], ["O", "8f", 0.2301, 0.1876, 0.1565]], "relaxed_in": "r²SCAN", "starting_structure": "a measured one from the Crystallography Open Database"}, "values": {"filled_shells": {"K 3p": {"electrons_per_atom": 6.0, "centre_eV": -11.4, "lower_mark_eV": -11.7, "upper_mark_eV": -11.2}, "Bi 6s": {"electrons_per_atom": 1.8, "centre_eV": -7.87, "lower_mark_eV": -10.2, "upper_mark_eV": -0.5}, "Bi 6p": {"electrons_per_atom": 1.2, "centre_eV": -3.83, "lower_mark_eV": -6.5, "upper_mark_eV": -1.8}, "As 4s": {"electrons_per_atom": 0.5, "centre_eV": -8.17, "lower_mark_eV": -10.0, "upper_mark_eV": -6.9}, "As 4p": {"electrons_per_atom": 1.2, "centre_eV": -4.57, "lower_mark_eV": -5.6, "upper_mark_eV": -2.9}, "O 2p": {"electrons_per_atom": 5.0, "centre_eV": -2.35, "lower_mark_eV": -5.8, "upper_mark_eV": -0.7}}, "shares_within_0.3_eV_of_the_valence_band_top_percent": {"O 2p": 80, "Bi 6s": 14, "Bi 6p": 3, "As 4p": 1, "the rest": 2}, "shares_within_0.3_eV_of_the_conduction_band_bottom_percent": {"Bi 6p": 54, "O 2p": 17, "As 4s": 8, "As 4p": 2, "the rest": 18}, "shares_of_the_highest_filled_state_percent": {"O 2p": 80, "Bi 6s": 15, "Bi 6p": 2, "As 4p": 1, "the rest": 2}, "shares_of_the_lowest_empty_state_percent": {"Bi 6p": 58, "O 2p": 16, "As 4s": 7, "As 4p": 2, "the rest": 18}}, "ground_state": {"method": "r²SCAN", "program": "our DFT code", "energy_above_hull_meV_per_atom": 0, "magnetic_order": "none"}, "notes_on_the_results": {"notes": ["The highest energy at which K 3p holds most of the states is −11.12 eV, and the next band begins 0.40 eV above that.", "The remaining notes are on the crystal's structure and ground state.", "The ground state's band edges weren't searched for again with spin–orbit coupling, so its gap with that may be too wide.", "Without spin–orbit coupling, a wide gap in r²SCAN of an oxide of Bi is typically within about 10% of the measured edge of absorption."]}, "run_times": {"this_property": ["Our DFT code, r²SCAN single point with density of states (40 atoms, 36 k-points, 324-point k-mesh for the density of states): 1.8 min on 16 vCPUs (AMD EPYC)."]}}